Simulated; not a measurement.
{"formula": "SmAgAs2", "space_group": "P4/nmm", "property": "plasma frequency and Fermi velocity", "method": {"name": "r²SCAN", "program": "Our DFT code and BoltzTraP2 26.3.1", "known_error": "In our tests on 28 metals, its plasma frequencies missed the measured ones by 13% in the median and were mostly too high, most of all in the magnets Fe and FeSn, at 1.7 and 2.6 times the measured."}, "notes": ["BoltzTraP2 interpolated the bands from 1887 irreducible k-points. The sums over the Fermi surface are at 300 K, without spin–orbit coupling. The plasma frequency is Drude's, unscreened. All electrons are taken to have one mean free path λ, which isn't calculated. Correlations that make electrons heavier are left out.", "The remaining notes are on the crystal's structure and ground state.", "A real form can lie above another if it is made at high pressure or temperature. DFT can also misrank two forms, as r²SCAN puts rutile above anatase, and hcp Co above bcc.", "Sm is calculated as trivalent, with its 4f electrons held in the core, so their moment and levels are left out. Its PAW file is pslibrary's, regenerated with an added f projector that was set by agreement with VASP."], "caution": "The crystal's structure or ground state is in some doubt; see the notes after the results.", "structure": {"origin_choice": 2, "cell": {"a": 4.001, "c": 10.571}, "sites": [["Sm", "2c", 0.25, 0.25, 0.2742], ["Ag", "2a", 0.75, 0.25, 0], ["As", "2b", 0.75, 0.25, 0.5], ["As", "2c", 0.25, 0.25, 0.8201]], "relaxed_in": "r²SCAN", "starting_structure": "a calculated one from the Materials Project"}, "values": {"plasma_frequency_eV": 5.06, "rms_fermi_velocity_1e5_m_per_s": 10.6, "resistivity_times_mean_free_path_1e-16_ohm_m2": 22.8, "lowest_plasma_frequency_eV": 1.06, "highest_plasma_frequency_eV": 6.15, "resistivity_times_mean_free_path_along_best_axis_1e-16_ohm_m2": 15.5, "resistivity_times_mean_free_path_along_worst_axis_1e-16_ohm_m2": 382}, "ground_state": {"method": "r²SCAN", "program": "our DFT code", "energy_above_hull_meV_per_atom": 14, "magnetic_order_without_4f_moments": "none"}, "notes_on_the_results": {"notes": ["The plasma frequency is 6.15 eV in the ab plane and 1.06 along c, with a root mean square of 5.06. On their own k-mesh, these sums have 0.18 states per eV and atom at the Fermi level.", "The resistivity times λ is 15.5 × 10⁻¹⁶ Ω m² in the ab plane and 382 along c, with a harmonic mean of 22.8.", "The remaining notes are on the crystal's structure and ground state.", "Another structure of this formula, one from the Materials Project in space group Pnma, lies 9 meV per atom below the crystal."]}, "run_times": {"this_property": ["Our DFT code, r²SCAN single point with band energies, 2 runs (8 atoms, 256 k-points): 23 s (bands at 50 k-points) and 33 s (bands at 135 k-points) on 4 vCPUs (AMD EPYC).", "Our DFT code, r²SCAN single point with band energies, 8 runs (8 atoms, 256 k-points): from 9 s (bands at 288 k-points) to 34 s (bands at 765 k-points) on 16 vCPUs (AMD EPYC), summing to 2.2 min.", "BoltzTraP2, band interpolation and Boltzmann transport, 5 runs (8 atoms, 4 bands): from 5 s (288 irreducible k-points) to 26 s (1,887 irreducible k-points) on 4 vCPUs (AMD EPYC), summing to 60 s.", "Together these used 43 vCPU-minutes."]}}